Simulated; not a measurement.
{"formula": "CaV3O7", "space_group": "Pnma", "property": "pair of antisites", "of": {"defect": "Ca and V on each other's sites", "charge": 0}, "method": {"name": "r²SCAN+U (U = 1 eV on V) supercell, relaxed in a fixed cell", "program": "dft", "known_error": "It wasn't checked against measurement; in our tests larger cells changed it by up to 0.52 eV, and may change it by more where the two atoms aren't neighbours or leave their sites."}, "notes": ["Two nearby atoms of unlike elements, from among Ca and V, were exchanged in an antiferromagnetic supercell of 88 atoms that repeats every 10.5 Å, and all atoms were relaxed in the fixed cell.", "Only the neutral defect was calculated, though in a crystal with a gap a charged one may cost less.", "An element's sites are numbered in the order in which the structure lists them.", "The remaining notes are on the crystal's structure and ground state.", "r²SCAN+U can choose the wrong magnetic order, or give one to a crystal that really has none.", "A U can give moments to a compound with one d electron that really has none, as it does the metal SrVO₃, and VO₂, whose ions really pair."], "caution": "Some of these results are doubtful; see the notes after them.", "values": {"energy_to_exchange_two_nearby_atoms_eV": 1.91}, "structure": {"cell": {"a": 10.517, "b": 10.344, "c": 5.275}, "sites": [["Ca", "4c", 0.0818, 0.25, 0.1933], ["V", "4c", 0.2893, 0.25, 0.7026], ["V", "8d", 0.1865, 0.5214, 0.7113], ["O", "4c", 0.4433, 0.25, 0.6872], ["O", "8d", 0.0401, 0.5683, 0.7298], ["O", "8d", 0.22, 0.1198, 0.4698], ["O", "8d", 0.226, 0.12, 0.9454]], "relaxed_in": "r²SCAN+U (U = 1 eV on V)", "starting_structure": "a measured one from the Crystallography Open Database"}, "ground_state": {"method": "r²SCAN+U", "program": "dft", "energy_above_hull_meV_per_atom": 1, "magnetic_order": "antiferromagnetic", "kind_of_order_is_decided_in_this_method": false}, "notes_on_the_results": {"notes": ["The cheapest pair is Ca–V2 (3.71 Å), whose exchange takes 1.91 eV.", "The mean distance to the atoms that were nearest to each site goes from 2.41 to 2.23 Å with V on Ca's site (7 O, which end at 1.60 to 3.16 Å) and from 1.62 to 2.27 Å with Ca on V2's site (1 O). Those atoms are each site's nearest before the swap, and needn't be so afterwards. The distances that shorten by 0.4 Å or more, to under 3.6 Å, are 1 O–V from 2.31 to 1.60 Å, 1 O–V from 2.31 to 1.88 Å, 1 O–V from 2.48 to 2.02 Å, 1 Ca–O from 3.46 to 2.60 Å, 1 Ca–O from 3.84 to 3.42 Å, 1 O–V from 4.55 to 3.55 Å and 5 more, which may include new bonds. In all, 1 V, 1 Ca and 1 O move by 0.6 to 1.3 Å.", "The exchanged atoms' moments: V +0.7 μB, against +0.7 on its own site. Each is counted in a sphere whose size follows the atom's shortest bond, so part of a change can come from that. The crystal's gap in r²SCAN+U is 2.32 eV, and the swap leaves 1.0 electrons in it, about 0.4 eV above the valence band, and 4.0 empty states in it, about 1.6 eV above the valence band, and 1.0 empty states in it, about 2.0 eV above the valence band. Further empty levels lie down to about 0.2 eV under the conduction band, and further filled levels lie up to about 0.3 eV above the valence band.", "With a U, electrons can settle in several states. Those beside the swap weren't fully searched, and no start moved an electron between atoms, so a lower state may have been missed.", "A learned potential (PET-OMat) gave DFT its first guesses, and found no other low minimum by pushing the atoms around this pair, leaving aside any in which it goes back. Also relaxed: Ca–V1 (3.72 Å), 0.22 eV higher; Ca–V1 (3.39 Å), 1.56 eV higher; Ca–V1 (3.46 Å), 1.78 eV higher. A further pair was relaxed only with that potential, which puts Ca–V2 (3.40 Å) higher, though it can misrank them.", "The remaining notes are on the crystal's structure and ground state.", "The magnetic order is undecided, since the lowest states are too close to rank with confidence."]}, "run_times": {"this_property": ["The learned potential PET-OMat, relaxations of a supercell with an antisite pair (88 atoms, 5 defect positions): 2.5 min on 16 vCPUs (Intel Xeon).", "r²SCAN+U relaxation in a fixed cell, 6 runs (88 atoms, 4 k-points, spin-polarised): from 60 s (4 steps) to 4.0 min (15 steps) on 16 vCPUs (AMD EPYC), summing to 15 min.", "r²SCAN+U single point, 7 runs (spin-polarised): from 34 s (44 atoms, 54 k-points) to 3.7 min (88 atoms, 3×3×3 k-mesh) on 16 vCPUs (AMD EPYC), summing to 11 min.", "r²SCAN+U single point (44 atoms, 8 k-points, spin-polarised): 32 s on 4 vCPUs (AMD EPYC).", "Together these used 7.6 vCPU-hours.", "Its runs, timed or not, include those on the perfect crystal."]}}